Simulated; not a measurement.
{"formula": "Ga2AsP", "space_group": "P-4m2", "property": "core-level shift in X-ray photoemission", "of": {"line": "P 2p", "reference": "CoP, in space group 62"}, "method": {"name": "r²SCAN without spin–orbit coupling, with a core electron taken out of one atom in a supercell of 32 atoms, and the valence electrons relaxed (ΔSCF). Our own script subtracts the reference crystal's result", "program": "VASP 6.6.1, with our DFT code and pydefect 0.10.1 for a charged supercell's images", "known_error": "In our tests on 31 lines of mostly covalent crystals with a gap and no oxygen or halogen, it missed the measured shifts by 0.3 eV on average, usually too high, and by about 0.9 in diamond, AlN and ZnS, while in ionic oxides most shifts were about 1 eV too high."}, "notes": ["The hole leaves the supercell charged. The screening part includes a correction of +0.23 eV for its periodic images, with the electrons' permittivity of 10.3 that our DFT code gives in r²SCAN.", "Counted from the valence band's top, as the known error's measurements of such crystals are too, a shift tells as much of that top as of the atom's charge. Counted from the Fermi level, as most spectra are, the line would lie higher by up to that top's real distance from the conduction band. The top is r²SCAN's, whose error differs between kinds of state, so a small shift between two crystals with unlike tops may be the functional's.", "A positive shift is a higher binding energy than the reference's. The initial-state part is from the level's depth in the ground state, and the screening part is positive where the hole is screened less well than in the reference. Satellites, vibrations and surfaces are left out.", "The level's depth is from the crystal's own cell, and the screening part from two runs of the supercell with the same settings, with the hole and without. There the hole's atom is a species of its own, and the others may have softer PAW files.", "The reference was calculated at its measured structure.", "The remaining notes are on the crystal's structure and ground state.", "The gap in r²SCAN is typically 20 to 30% too narrow, by our tests."], "values": {"binding_energy_from_the_valence_band_top_eV": 128.15, "binding_energy_shift_eV": -1.35, "initial_state_part_eV": -1.76, "screening_part_eV": 0.41, "counted_from": "the valence band's top", "reference_counted_from": "the Fermi level"}, "structure": {"cell": {"a": 3.929, "c": 5.559}, "sites": [["Ga", "2g", 0, 0.5, 0.2585], ["As", "1a", 0, 0, 0], ["P", "1c", 0.5, 0.5, 0.5]], "relaxed_in": "r²SCAN", "starting_structure": "an ordered model of a disordered alloy, made by putting other elements into a structure from the Materials Project or the Crystallography Open Database and relaxing it with the learned potential PET-OMat"}, "ground_state": {"method": "r²SCAN", "program": "our DFT code", "energy_above_hull_meV_per_atom": 8, "magnetic_order": "none"}, "run_times": {"this_property": ["Our DFT code, r²SCAN DFPT permittivity and Born charges with their ground state (4 atoms, 216 k-points, 1,728-point k-mesh for the density and further k-points of its own for the field's response): 70 s on 4 vCPUs (AMD EPYC).", "pydefect, image-charge correction: 3 s on 4 vCPUs (AMD EPYC).", "Its runs, timed or not, include those on its reference."]}}